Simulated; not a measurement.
{"formula": "LiWCl6", "space_group": "P1", "property": "refractive index and optical absorption", "method": {"name": "r²SCAN+U+rVV10 by independent particles, moved to HSE06's gap, without excitons, local fields, phonons or spin–orbit coupling", "program": "dft", "known_error": "We have no test on magnets, and in our tests on 54 other crystals with direct gaps over 1.2 eV, it missed the refractive index measured below the gap by 3% on average."}, "notes": ["Those differ slightly, which adds to the error of any difference between the runs, and can by itself fail a check.", "In a magnet one shift for all transitions is crude, and those within an ion's own shell, which colour many such crystals, are missing. Local fields would lower the index and the absorption most for light polarised perpendicular to its layers. In our tests on four layered semiconductors, that index less the one within the layers was 0.2 to 0.6 too high, so a large birefringence may be half the real one, and a small one many times too small or of the wrong sign. If p, d or f levels of W form a band edge, spin–orbit coupling mixes them, which can brighten a weak or forbidden transition, though not one that parity forbids, and can shrink the spread between polarisations.", "Spin–orbit coupling, which is left out, may change the gap and this spectrum.", "The onsets share the error of HSE06's gap. In our one test on a magnet of a 4d or 5d metal HSE06's gap was about 2 eV wider than the measured one, and in 44 magnetic insulators of 3d metals it missed by 0.7 eV on average.", "The remaining notes are on the crystal's structure and ground state.", "The magnetic orders were compared without spin–orbit coupling, which is strong on W, and can change which is lowest.", "r²SCAN+U+rVV10 can choose the wrong magnetic order, or give one to a crystal that really has none.", "A U can give moments to a compound with one d electron that really has none, as it does the metal SrVO₃, and VO₂, whose ions really pair.", "With a U, an order of the d orbitals can distort a crystal far more than it really does."], "caution": "Some of these results are doubtful; see the notes after them.", "structure": {"cell": {"a": 9.11, "b": 9.119, "c": 9.122, "alpha": 84.92, "beta": 85.06, "gamma": 85.02}, "sites": [["Li", "1a", 0, 0, 0], ["Li", "1a", 0.001, 0.4988, 0.5034], ["Li", "1a", 0.5013, 0.4984, 0.9988], ["Li", "1a", 0.8373, 0.3335, 0.8373], ["W", "1a", 0.1697, 0.6642, 0.17], ["W", "1a", 0.1837, 0.1577, 0.6628], ["W", "1a", 0.662, 0.1584, 0.1841], ["W", "1a", 0.6627, 0.6799, 0.6627], ["Cl", "1a", 0.089, 0.4317, 0.246], ["Cl", "1a", 0.0922, 0.2417, 0.9022], ["Cl", "1a", 0.098, 0.9259, 0.7473], ["Cl", "1a", 0.0997, 0.7358, 0.4097], ["Cl", "1a", 0.2355, 0.0856, 0.4328], ["Cl", "1a", 0.2413, 0.9018, 0.0972], ["Cl", "1a", 0.2464, 0.5805, 0.9364], ["Cl", "1a", 0.251, 0.3985, 0.5888], ["Cl", "1a", 0.4048, 0.0955, 0.7546], ["Cl", "1a", 0.4064, 0.5923, 0.2429], ["Cl", "1a", 0.4299, 0.2429, 0.0992], ["Cl", "1a", 0.432, 0.7319, 0.5916], ["Cl", "1a", 0.5893, 0.9283, 0.2362], ["Cl", "1a", 0.5901, 0.7468, 0.9036], ["Cl", "1a", 0.5947, 0.4316, 0.7456], ["Cl", "1a", 0.6004, 0.2492, 0.4053], ["Cl", "1a", 0.7444, 0.0908, 0.9361], ["Cl", "1a", 0.7459, 0.5945, 0.4309], ["Cl", "1a", 0.7466, 0.3979, 0.093], ["Cl", "1a", 0.7544, 0.9009, 0.5999], ["Cl", "1a", 0.9023, 0.5882, 0.747], ["Cl", "1a", 0.9034, 0.0842, 0.2504], ["Cl", "1a", 0.9356, 0.2412, 0.5948], ["Cl", "1a", 0.9372, 0.7431, 0.0887]], "relaxed_in": "r²SCAN+U+rVV10 (U = 3 eV on W)", "starting_structure": "a measured one from the Crystallography Open Database"}, "values": {"refractive_index_at_long_wavelengths": 2.16, "electronic_permittivity": 4.65, "refractive_index_at_589_nm": 2.35, "refractive_index_at_589_nm_by_polarisation": {"at 26° from c": 2.28, "at 47° from a": 2.35, "at 42° from b": 2.43}, "birefringence_at_long_wavelengths": 0.029, "birefringence_at_589_nm": 0.151, "abbe_number": null, "onset_of_direct_absorption_at_1_per_μm_eV": 1.34, "onset_above_band_gap_eV": 0.12, "onset_of_direct_absorption_at_10_per_μm_eV": 2.57, "direct_absorption_at_589_nm_per_μm": 0.92, "efficiency_of_an_ideal_solar_cell_0.5_μm_thick_by_direct_absorption_percent": 21.2}, "ground_state": {"method": "r²SCAN+U+rVV10", "program": "dft", "energy_above_hull_meV_per_atom": 0, "magnetic_order": "ferrimagnetic", "kind_of_order_is_decided_in_this_method": false}, "notes_on_the_results": {"notes": ["Every transition is moved down by 0.01 eV, which makes the least direct gap 1.24 eV, as in HSE06. The band gap in HSE06 is 1.22 eV, and without phonons nothing is absorbed between the two.", "The transition across r²SCAN+U+rVV10's least direct gap, at Γ, is forbidden or nearly so: its Kane energy 2|p|²/m is under 0.01 eV. The first transition at that point whose mean Kane energy is 1 eV or more lies 1.79 eV higher.", "Some polarisation reaches 1 per μm at 1.31 eV, and at 1.41 eV all of them do, a spread of 0.09 eV. The first polarisation lies at 36° from a and the last at 38° from c, 88° apart.", "Up to 8 eV, the mean ε₂, smoothed, has peaks of 0.58 at 1.5 eV, 4.3 at 3.4 eV and 3.5 at 6.3 eV.", "Light of 589 nm lies above the direct gap, so the index there is the real part of a complex one, which we haven't tested and which can change fast with the wavelength. The mean index rises by 0.5162 from 656 to 486 nm, for an Abbe number of 2.6, which doesn't count, since the crystal absorbs at or near those wavelengths.", "Sunlight (AM1.5G) offers 39.2 mA/cm² above the band gap of 1.22 eV, of which a film 500 nm thick on a mirror, with no reflection at its front, absorbs 25.3. With only the radiative loss of a perfect absorber with that gap, a film's efficiency would be 21.2%.", "The remaining notes are on the crystal's structure and ground state.", "The crystal's structure is within 0.1 Å of space group R3.", "The crystal's relaxation began in space group R3 with 32 atoms in the primitive cell, and didn't keep that symmetry.", "Learned potentials relaxed some other structures of this formula and put them higher, and DFT didn't calculate them, so one may still be lower.", "The gap in r²SCAN+U+rVV10 may be too narrow, but a U on Mo or W can also open a gap in a crystal that is really a metal."]}, "run_times": {"this_property": ["HSE06 single point with band energies (32 atoms, 12 k-points, bands at 7 k-points, spin-polarised): 3.2 min on 32 vCPUs (AMD EPYC).", "PBEsol+U single point, 2 runs (32 atoms, 4 k-points, spin-polarised): 24 to 42 s each on 4 vCPUs (AMD EPYC).", "PBEsol+U search for the lowest filling of the orbitals (32 atoms, 4 k-points, spin-polarised, light settings): 4.4 min on 4 vCPUs (AMD EPYC).", "HSE06 single point with band energies (32 atoms, 12 k-points, bands at 7 k-points, spin-polarised): 16 min on 32 vCPUs (AMD EPYC).", "r²SCAN+U+rVV10 single point with independent-particle optics, 2 runs (32 atoms, 4×4×4 k-mesh, spin-polarised): 6.8 min (1 k-point for the optics, 67 empty bands) and 89 min (158 empty bands) on 16 vCPUs (AMD EPYC).", "Together these used 36 vCPU-hours."]}}